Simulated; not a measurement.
{"step": "Rh(EtCp)* + O* → Rh* + cyclo[C(CH2CH3)CH(O)CHCHCH]*", "abbreviations": {"EtCp": "ethylcyclopentadienyl, C7H9"}, "face": "Rh(100)", "about": "Part of a network of reactions for the thermal atomic layer deposition of Rh on itself. The slab was cut from the crystal at rev-vdW-DF2's lattice (a = 3.811 Å), and is 7.6 Å thick, with its lowest 60% of atoms held. In rev-vdW-DF2 its surface energy is 14% above that of the lowest face that was tried, (111). In rev-vdW-DF2's tests of this slab with Cl, CO and an adatom, a finer k-mesh than the energies' moved an energy of adsorption by up to 0.01 eV (0.6%), a wider cell (where the site was the same) by 0.007 eV (0.4%), and more held layers by 0.02 eV (1.1%), where the percentages are of those energies' mean size.", "method": "Plane-wave PAW DFT in our DFT code. rev-vdW-DF2 made the structures and vibrations, from starts that learned potentials proposed, and r²SCAN+rVV10, optB88-vdW and RPBE are single points on those structures. optB88-vdW is close kin to rev-vdW-DF2, so their agreement shows little, and RPBE has no dispersion, so it binds large fragments too weakly. A star marks what is adsorbed. Each fragment is alone in its cell on a clean face, where a film that grows is crowded and rough. Energies are electronic, with no zero-point energy unless they say so. The slab is Rh80, with its lowest 48 atoms held, in a cell of 1.16 nm² by 25 Å, with a dipole correction. Its k-mesh is 2×2 shifted for structures and 3×3 for energies, which are extrapolated from a Gaussian smearing of 0.2 eV. Each energy had a search for lower electronic states. rev-vdW-DF2's also tested for a magnet, and the other methods have spin only where it found one. Wavenumbers are with the slab held still, so by the reduced mass the stretch of a bond to one of its atoms is too low, by up to about half where that atom is much the lighter. Reactants and products are each at their lowest found, and apart, from runs that aren't among those timed here. Atoms count as bonded within 1.22 times the sum of their covalent radii plus 0.1 Å, and hollows of different stacking aren't told apart.", "search": "The learned potential PET-MAD began 64 scans, and refined the lowest, which it also tried at 24 other places. Another learned potential climbed from 32 copies of the lowest tops. DFT tried 1 of the lowest paths, and a lower one may exist. Moves between sites and conformers are taken to be faster than the step. One calculator jumped between all these structures, which is the likely cause of any warning on its trajectory's energy.", "known_errors": ["Against 15 barriers of small molecules on Ru, Rh, Ir and NiAl, derived from measurements (three are those of functionals that match molecular beams, one of them RPBE), the mean absolute error was 0.41 eV (46% of the mean size) in rev-vdW-DF2, 0.50 (55%) in r²SCAN+rVV10, 0.35 (39%) in optB88-vdW and 0.16 (18%) in RPBE. On average rev-vdW-DF2 put the 7 from the gas 0.56 eV (77%) too low, the 5 splittings on the surface 0.29 eV (31%) too low and the 3 recombinations 0.28 eV (22%) too high. In rev-vdW-DF2, 29 differences between them of over 0.2 eV (0.87 on average) were 58% off, and 86% had the right sign. So rev-vdW-DF2 missed our pass mark (0.2 eV and 25%, with differences under 50% off and 85% right in sign). RPBE met it. Trends between faces are barely tested. No measured case had a halogen, a precursor or a large ligand, or was on Mo or a silicide.", "In all 26 whole reactions that were checked against tabulated enthalpies (of metal halides, carbonyls and RuO₄), all four methods put the way from the gaseous precursor to the film too far uphill, by a mean 1.6 to 1.9 eV a molecule (47% to 57% of the mean size). Their spread doesn't show this error, and how it's shared among the steps is unknown.", "A random 162 steps were searched again on PET-MAD alone, about three times as hard and from another seed. In rev-vdW-DF2 its top was over 0.1 eV lower (about 14% of a typical barrier) in 24, and that much higher in 11. Only 10 of the lower ones were converged saddles that lead to the products, and those were at most 0.5 eV lower.", "As a test of the program alone, VASP made r²SCAN+rVV10 single points on the same structures for 1099 steps of smaller fragments without spin. Its barriers differed from our DFT code's by a mean 0.004 eV (0.6% of their mean size), and by at most 0.03."], "outcome": "The top is a saddle that was converged on DFT's forces, with a negative curvature along its mode. DFT relaxations from its two sides gave the structures before and after it. Those could stop at 0.05 eV/Å, so either may be a shelf and no true minimum. It's the highest point of a path of several stages, not all of which DFT followed.", "top_above_the_reactants_eV": {"rev-vdW-DF2": 1.79, "r²SCAN+rVV10": 1.96, "optB88-vdW": 1.79, "RPBE": 2.05, "range": "0.26 eV, 14% of their mean size (0.17 eV without RPBE)"}, "reaction_energy_eV": {"rev-vdW-DF2": 0.46, "r²SCAN+rVV10": 0.45, "optB88-vdW": 0.5, "RPBE": 1.04, "range": "0.59 eV, 96% of their mean size (0.05 eV without RPBE)", "signs": "agree"}, "rates": {"about": "By transition-state theory, at kT/h over the highest in free energy of the top and the two sides, with no tunnelling, diffusion or count of equivalent paths. Where two fragments meet, a constant is per site, and is to be multiplied by both coverages. The adsorbate's atoms vibrate harmonically on a rigid slab, with imaginary modes and those under 50 cm⁻¹ raised to that, which understates the entropy of what is loosely bound.", "°C": [200, 300, 400], "forward": {"rev-vdW-DF2_zero_point_change_to_the_top_eV": -0.03, "rev-vdW-DF2_prefactor_over_the_top_at_300_°C_per_s": "1.1e+12", "log10_rate_constant_per_s": {"rev-vdW-DF2": [-6.7, -3.4, -1.1], "r²SCAN+rVV10": [-8.5, -4.9, -2.4], "optB88-vdW": [-6.7, -3.4, -1.1], "RPBE": [-9.5, -5.7, -3.1], "range": [2.8, 2.3, 2.0], "range_without_RPBE": [1.8, 1.5, 1.3]}}, "backward": {"rev-vdW-DF2_zero_point_change_to_the_top_eV": -0.04, "rev-vdW-DF2_prefactor_over_the_top_at_300_°C_per_s": "4.7e+13", "log10_rate_constant_per_s": {"rev-vdW-DF2": [-0.1, 2.3, 4.1], "r²SCAN+rVV10": [-2.0, 0.8, 2.8], "optB88-vdW": [0.3, 2.7, 4.4], "RPBE": [3.2, 5.1, 6.5], "range": [5.2, 4.3, 3.7], "range_without_RPBE": [2.3, 1.9, 1.6]}}}, "in_rev-vdW-DF2": {"apart": {"Rh(EtCp)*": "Rh to 4 Rh", "O*": "O to 4 Rh", "Rh*": "Rh to 4 Rh", "cyclo[C(CH2CH3)CH(O)CHCHCH]*": "C to 1 Rh (×4); O to 2 Rh"}, "along_the_path": {"before": {"eV_against_the_top_on_the_structures_mesh": -1.24, "parting_Rh1–C16_Å": 2.09, "forming_C10–O18_Å": 3.65, "bonded": "Rh to 4 Rh; C to 1 Rh (×2); O to 4 Rh"}, "top": {"eV_against_the_top_on_the_structures_mesh": 0.0, "parting_Rh1–C16_Å": 2.08, "forming_C10–O18_Å": 2.01, "bonded": "Rh to 4 Rh; C to 1 Rh; O to 2 Rh"}, "after": {"eV_against_the_top_on_the_structures_mesh": -0.86, "parting_Rh1–C16_Å": 2.09, "forming_C10–O18_Å": 1.42, "bonded": "Rh to 4 Rh; C to 1 Rh; O to 2 Rh"}}, "at_the_top": {"bonds_to_the_slab_Å": {"Rh1–Rh(s)": [2.48, 2.54, 2.62, 2.63], "C12–Rh(s)": [2.19], "O18–Rh(s)": [1.96, 1.96]}, "own_bonds_Å": {"C2–C6": 1.53, "Rh1–C9": 2.41, "C6–C9": 1.5, "C9–C10": 1.45, "C10–C12": 1.47, "Rh1–C14": 2.17, "C12–C14": 1.49, "Rh1–C16": 2.08, "C9–C16": 1.44, "C14–C16": 1.44}, "bader_charge_e": -0.49, "bader_charges_e": {"Rh1": 0.14, "C2": 0.03, "C6": 0.06, "C9": -0.06, "C10": 0.09, "C12": -0.1, "C14": -0.08, "C16": -0.1, "O18": -0.76}, "work_function_eV": {"clean": 5.37, "with_it": 4.34}, "d_band_centre_of_the_bonded_atoms_when_clean_eV": -1.7, "largest_move_of_a_slab_atom_Å": 0.21, "wavenumbers_cm-1": "367i 54 60 82 101 108 136 155 169 196 233 264 322 349 404 414 436 570 589 599 741 752 771 816 841 859 933 941 974 989 1017 1039 1051 1149 1192 1235 1238 1270 1317 1342 1362 1397 1417 1440 1447 2886 2920 2950 2970 2988 3013 3064 3087 3117", "structure_Å": "Rh1 0.00 0.00 1.72; C2 2.45 -1.19 4.06; H3 2.14 -0.43 4.79; H4 2.66 -0.69 3.10; H5 3.39 -1.63 4.41; C6 1.39 -2.27 3.87; H7 1.75 -3.05 3.18; H8 1.21 -2.79 4.84; C9 0.08 -1.77 3.36; C10 -0.94 -2.63 2.79; H11 -1.14 -3.62 3.22; C12 -2.04 -1.78 2.29; H13 -3.06 -2.18 2.32; C14 -1.77 -0.45 2.90; H15 -2.53 0.32 2.97; C16 -0.56 -0.51 3.66; H17 -0.21 0.21 4.41; O18 -0.16 -3.88 1.43; Rh(s) -1.51 1.32 0.03; Rh(s) -1.59 -1.42 0.18; Rh(s) 1.23 1.33 0.03; Rh(s) 1.27 -1.37 0.00; Rh(s) -1.55 -4.11 0.06; Rh(s) 1.27 -4.06 0.10"}}, "run_times": ["a search for a fragment's poses with the learned potential PET-MAD (97 atoms): 887 s on 16 vCPUs (Intel Xeon).", "a search for a step's saddles with the learned potential PET-MAD (98 atoms): 4,131 s on 16 vCPUs (Intel Xeon).", "rev-vdW-DF2 search for a saddle and its ends in our DFT code, with the learned potential PET-MAD choosing the steps (98 atoms): 1,415 s on 16 vCPUs (Intel Xeon).", "rev-vdW-DF2 relaxation of a slab in our DFT code (80 atoms): 67 s on 16 vCPUs (Intel Xeon).", "rev-vdW-DF2 single point on a slab in our DFT code, with a search for lower electronic states, 3 runs (80 to 98 atoms): 36 to 819 s each on 16 vCPUs (AMD EPYC, Intel Xeon).", "r²SCAN+rVV10 single point on a slab in our DFT code, with a search for lower electronic states, 2 runs (80 to 98 atoms): 157 to 684 s each on 16 vCPUs (AMD EPYC, Intel Xeon).", "optB88-vdW single point on a slab in our DFT code, with a search for lower electronic states, 2 runs (80 to 98 atoms): 129 to 155 s each on 16 vCPUs (Intel Xeon).", "RPBE single point on a slab in our DFT code, with a search for lower electronic states, 2 runs (80 to 98 atoms): 65 to 153 s each on 16 vCPUs (AMD EPYC, Intel Xeon).", "searches for saddles and their ends with a learned potential, and not DFT (98 atoms): 25 s on one shared H100.", "rev-vdW-DF2 force constants of an adsorbate by finite differences in our DFT code, 3 runs (98 atoms): 856 to 1,386 s each on 16 vCPUs (AMD EPYC, Intel Xeon)."]}